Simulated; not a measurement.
{"formula": "CsYbSe2", "space_group": "P6_3/mmc", "property": "optical response and colour of a metal", "method": {"name": "r²SCAN+rVV10", "program": "dft", "known_error": "In our tests on 21 metals, its reflectance near 633 nm missed the measured one by 4 percentage points in the median, but by 19 to 28 in copper, TiN and AuAl₂, and in an earlier test by 38 in VN."}, "notes": ["The spectrum is that of independent particles, without local fields or spin–orbit coupling. The free electrons' damping isn't calculated, but taken as 0.1 eV. The transitions between bands are smeared by 0.1 eV, and their lifetimes, which would smooth peaks and dips, are left out.", "A reflectance is a flat surface's at normal incidence, and the colour is that of its mirror reflection in daylight. They and ε are means over polarisations. The film is free-standing and has that mean ε, and the sunlight is AM1.5G. The sphere is far smaller than the wavelength, and a value for a range is a mean over photon energy. The dip is the lowest clear local minimum from 390 to 750 nm, and its place is only rough.", "These are the figures of the magnetic order that is given, and can change much with that order. The plasma energy and colour can be far off if the moments are false. Correlation, which makes the electrons of a narrow f band heavier, is left out, so the real plasma energies are probably lower. r²SCAN+rVV10 misplaces the f levels of Yb, so the transitions from or to them are unreliable.", "The lowest plasmon is taken as the first energy at which ε₁ rises through zero with an ε₂ under 2, or under 5 if that zero is sharp. The strongest peak of energy loss can lie far higher. Over 8 eV ε₁ often grazes zero, so the plasmon can be many eV wide, and another zero could have counted. Its energy hasn't been tested against measurement.", "The remaining notes are on the crystal's structure and ground state.", "r²SCAN binds trivalent Yb too weakly, by about 0.6 eV for each Yb atom beyond its usual error, and divalent YbCl₂ by 0.4, in our tests against measurement. It also puts Yb's filled 4f levels too high, which narrows the gap of a compound of divalent Yb or closes it.", "r²SCAN+rVV10 can give a metal moments that are too large, or that the real one lacks, and can choose the wrong order."], "caution": "The crystal's structure or ground state is in some doubt; see the notes after the results.", "values": {"unscreened_plasma_energy_of_free_electrons_eV": 1.16, "polarisation_of_plasmon_and_onset": "across c", "lowest_plasmon_eV": 13.62, "interband_onset_eV": null, "reflectance_percent": {"450 nm": 21, "550 nm": 14, "633 nm": 12, "650 nm": 11}, "permittivity_at_633_nm": {"ε1": 4.1, "ε2": 0.61}, "dip_in_reflectance": {"wavelength_nm": 700, "reflectance_percent": 10}, "interband_ε2": {"0.5 eV": 2.2, "0.75 eV": 4.7, "1 eV": 2.0, "1.25 eV": 0.85, "1.5 eV": 2.5, "2 eV": 0.51, "3 eV": 0.97, "5 eV": 3.9}, "colour_CIELAB": {"L*": 45, "a*": -1, "b*": -12, "C*": 12}, "sunlight_absorbed_by_an_opaque_piece_percent": 83, "daylight_through_a_10_nm_film_percent": 92, "width_of_hyperbolic_range_eV": null, "absorption_of_a_small_sphere_in_water_um2_per_um3": {"400 to 700 nm": 2.5, "700 to 1350 nm": 5.3}, "mean_interband_ε2_from_800_to_2500_nm": 2.8}, "structure": {"cell": {"a": 4.2, "c": 16.443}, "sites": [["Cs", "2c", "1/3", "2/3", 0.25], ["Yb", "2a", 0, 0, 0], ["Se", "4f", "1/3", "2/3", 0.5915]], "relaxed_in": "r²SCAN+rVV10", "starting_structure": "a measured one from the Crystallography Open Database"}, "ground_state": {"method": "r²SCAN+rVV10", "program": "dft", "energy_above_hull_meV_per_atom": 1, "magnetic_order": "antiferromagnetic"}, "notes_on_the_results": {"notes": ["The free electrons' plasma energy is 1.16 eV (1.4 across c and 0.1 along c). The plasmon is given for light polarised across c, where the crystal conducts best. That polarisation's ε₁ first rises through zero at 0.50 eV, but with an ε₂ of 4.3 that is too damped to count as a plasmon. With such a loss a zero counts only if its width is under a fifth of its energy, and this one's width is 0.12 eV, which depends on the assumed damping. The lowest zero that is sharp, or has little loss, is the plasmon at 13.62 eV.", "Up to 8 eV, the mean ε₂ of the transitions between bands has 6 peaks, of which the lowest in energy and the most prominent are 6.6 at 0.7 eV, 2.9 at 1.6 eV, 4.7 at 4.1 eV and 7.1 at 6.3 eV. For light polarised across c, the ε₂ of the transitions between bands is already over 1 at 0.3 eV, the lowest energy that is looked at, so no onset is given. But it falls under 1 higher up. Counting only energies below 5 eV, it stays there longest from 1.84 eV, and that stretch ends at 3.20 eV. A clear window, in which it stays under 1 just above the plasmon, is looked for only where the plasmon lies under 5 eV.", "At 633 nm, depending on the polarisation, it reflects 10% across c and 15% along c, a contrast of 5 points.", "Between 0.5 and 5 eV, a small sphere of it in water absorbs with its most prominent peak at 0.80 eV, where its cross-section for each volume is 13 μm² per μm³ and ε is −2.2 + 2.5i for the polarisation that absorbs most. By 5 eV that cross-section has risen further, to 23. The sphere's plasmon needs ε₁ near −3.5 and a small ε₂.", "From 0.3 eV, the lowest energy that is looked at, to 0.48 eV the crystal is hyperbolic: ε₁ is negative for one polarisation and positive for another, and in both larger in size than ε₂. The loss matters least at 0.40 eV, where ε is −9.3 + 5.9i across c and 7.2 + 0.87i along c. Its upper end is set by the negative ε₁, and just beyond it ε is −3.1 + 3.4i across c.", "The order of its spins splits polarisations that the structure makes alike, so its contrast between polarisations and any hyperbolic range may owe something to that order, and aren't given as values.", "The remaining notes are on the crystal's structure and ground state.", "With an open 4f shell on Yb, the crystal may really have a gap: in our tests r²SCAN left none in NaYbS₂, to which HSE06 gave 2.2 eV."]}, "run_times": {"this_property": ["r²SCAN+rVV10 single point with independent-particle optics (16 atoms, 216 k-points, 155 empty bands, spin-polarised): 6.5 h on 16 vCPUs (AMD EPYC)."]}}